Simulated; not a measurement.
{"formula": "GdPdAuSi2", "space_group": "I-4m2", "property": "Mössbauer parameters", "of": {"nucleus": "197Au"}, "method": {"name": "r²SCAN", "program": "dft", "known_error": "Those of linear gold(I) were 11 to 38% too small, and those of square-planar gold(III) up to 1.9 mm/s off, most of all where the measured one is near zero. These runs use the DFT code's usual PAW data, as the ground state did."}, "notes": ["The hyperfine field rests on the calculated magnetic order, leaves out its orbital and dipolar parts, which can be as large, and isn't given as a value. It has hardly been tested at this nucleus, and may be several times off.", "Spin–orbit coupling is left out, which can move the gradients at and beside Gd and Au. In our tests it moved some heavy elements' by next to nothing, and Bi's in Bi₂Se₃ by over half.", "The gradients are those of the magnetic state, whose order, uneven filling of the orbitals or slight distortion can give a site a gradient or an asymmetry that the structure's symmetry forbids.", "The line was fitted to shifts from −1.47 to +2.45 mm/s, so one outside that range may be further off.", "The remaining notes are on the crystal's structure and ground state.", "r²SCAN can choose the wrong magnetic order in a metal."], "structure": {"cell": {"a": 4.19, "c": 10.129}, "sites": [["Gd", "2a", 0, 0, 0], ["Pd", "2c", 0, 0.5, 0.25], ["Au", "2d", 0, 0.5, 0.75], ["Si", "4e", 0, 0, 0.386]], "relaxed_in": "r²SCAN", "starting_structure": "a calculated one from the Open Quantum Materials Database"}, "values": {"sites": {"Au": {"isomer_shift_mm_per_s": null, "quadrupole_splitting_mm_per_s": -0.43, "Vzz_1e21_V_per_m2": -4.02, "asymmetry": 0.02, "Vzz_axis": "along c", "contact_hyperfine_field_T": null}}}, "ground_state": {"method": "r²SCAN", "program": "dft", "energy_above_hull_meV_per_atom": 0, "magnetic_order": "antiferromagnetic"}, "notes_on_the_results": {"notes": ["The parameters are for atoms at rest. Velocities are for the γ ray of 77.3 keV. The splitting has the sign of eQVzz, for the ground level's tabulated quadrupole moment Q of +547 mb (Stone, IAEA, INDC(NDS)-0833, 2021).", "At Au the isomer shift comes out as +2.63 mm/s.", "At Au, a coarser mesh of k-points changes the quadrupole splitting by 0.02 mm/s.", "At Au the calculation gives a contact hyperfine field of size 2.0 T.", "By Löwdin's projections in the DFT code, Au's d orbitals hold 9.54 electrons, and dxy + dx²−y² − (dxz + dyz)/2 − dz² is +0.02, with z along the axis of Vzz. These counts move charge from anions to cations, so they compare only between sites with like neighbours, and to about 0.03 electron. A positive imbalance makes Vzz more positive, but uneven p orbitals, which aren't counted, often outweigh it.", "The isomer shift is against a source in Pt, from the density at the nucleus by a straight line that is fitted to the measured shifts of 12 sites. It misses those by nearly a fifth of their range, so the shift isn't given as a value."]}, "run_times": {"this_property": ["r²SCAN single point with electric field gradients (10 atoms, 2,304 k-points, spin-polarised): 2.4 min on 16 vCPUs (Intel Xeon).", "r²SCAN single point with electric field gradients on a coarser k-mesh as a check (10 atoms, 1,152 k-points, spin-polarised): 5.6 min on 16 vCPUs (Intel Xeon).", "r²SCAN single point (10 atoms, 576 k-points, spin-polarised): 2.6 min on 16 vCPUs (Intel Xeon).", "Together these used 2.8 vCPU-hours."]}}